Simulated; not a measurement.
{"formula": "Gd3FeO6", "space_group": "Cmc2_1", "property": "relaxed structure and formation energy", "method": {"name": "r²SCAN+U (U = 2.5 eV on Fe)", "program": "dft", "known_error": "On oxides and halides with a U in our tests, it missed measured formation enthalpies by 0.03 eV per atom and volumes by 1% on average. Its competing phases and elements may have used any of our builds. Put on one zero, their energies agreed within 0.13 meV per atom in nine of ten, but about one magnetic run in fifty ended in another state."}, "notes": ["A learned potential took the relaxation's first steps, and DFT finished it. No distortion of lower symmetry was looked for, except any that an order of spins or orbitals brings, so the crystal may be unstable against one.", "The hull is built from a list of measured and predicted phases of these elements, in the same method. Most of those were relaxed by a learned potential and then loosely by DFT, which in a few left the potential's cell as it was.", "The energies of the metals with a U, and of O₂, F₂ and Cl₂, each have a shift that is fitted to measured formation enthalpies.", "A label such as Gd1 counts that element's sites, in the structure's order.", "The formation energy is relative to ferromagnetic hcp Gd, Fe's fitted energy and O₂'s fitted energy.", "Our list of phases has no other structure of this formula, so none was compared.", "In our tests on oxides, the gap in r²SCAN with a U missed measured ones by 0.5 eV on average, and was about as often too wide as too narrow.", "r²SCAN+U can choose the wrong magnetic order, or give one to a crystal that really has none."], "caution": "Some of these results are doubtful; see the notes after them.", "values": {"formation_energy_eV_per_atom": -3.304, "energy_above_hull_meV_per_atom": 9, "band_gap_eV": 3.22, "gap_is_direct": false, "least_direct_gap_eV": 3.27, "density_g_per_cm3": 7.45, "volume_Å3_per_atom": 13.91, "magnetic_order": "ferrimagnetic", "kind_of_order_is_decided_in_this_method": false, "net_moment_μB_per_formula_unit": 9.0, "dimensions_of_bonding": 3, "is_polar": true, "nearest_neighbours_Å": {"Fe–O": 1.89, "Gd–O": 2.24}, "neighbours": {"Gd1 and Gd2": "7 O at 2.24 to 2.58 Å", "Fe": "4 O (3 at 1.89 and 1 at 1.90 Å) [FeO₄ tetrahedron, angles 96 to 124°]", "O1 and O3": "1 Fe at 1.89 Å and 3 Gd at 2.31 to 2.47 Å", "O2": "1 Fe at 1.90 Å and 4 Gd at 2.58 Å", "O4": "4 Gd at 2.24 to 2.32 Å"}, "shortest_distances_of_other_pairs_Å": {"Gd–Fe": 3.26, "Gd–Gd": 3.46}, "lowest_mixture_of_other_formulas": [{"formula": "Gd2O3", "space_group": "Ia-3", "share_of_atoms": 0.5, "formation_energy_eV_per_atom": -3.81, "structure_is_from": "the Materials Project"}, {"formula": "GdFeO3", "space_group": "Pnma", "share_of_atoms": 0.5, "formation_energy_eV_per_atom": -2.815, "structure_is_from": "the Materials Project"}], "energy_above_that_mixture_meV_per_atom": 9}, "structure": {"cell": {"a": 8.974, "b": 11.26, "c": 5.505}, "sites": [["Gd", "4a", 0, 0.1031, 0], ["Gd", "8b", 0.1927, 0.3943, 0.0451], ["Fe", "4a", 0, 0.3081, 0.5762], ["O", "4a", 0, 0.284, 0.2372], ["O", "4a", 0, 0.4605, 0.7251], ["O", "8b", 0.1571, 0.2372, 0.7536], ["O", "8b", 0.1603, 0.0152, 0.2734]], "relaxed_in": "r²SCAN+U (U = 2.5 eV on Fe)", "before_relaxation": {"source": "a calculated one from the Materials Project", "space_group": "Cmc2_1", "cell": {"a": 8.967, "b": 11.257, "c": 5.499}, "sites": [["Gd", "4a", 0, 0.1033, 0], ["Gd", "8b", 0.1925, 0.3943, 0.0449], ["Fe", "4a", 0, 0.3085, 0.5764], ["O", "4a", 0, 0.2837, 0.2386], ["O", "4a", 0, 0.4608, 0.7246], ["O", "8b", 0.157, 0.2378, 0.753], ["O", "8b", 0.1604, 0.015, 0.2731]]}}, "notes_on_the_results": {"notes": ["Through its 7 O, Gd1 shares edges with 8 Gd and 1 Fe, and corners with 2 Gd and 1 Fe. Through its 7 O, Gd2 shares a face with 1 Gd, edges with 5 Gd and 1 Fe, and corners with 5 Gd and 3 Fe. Through its 4 O, Fe shares edges with 3 Gd, and corners with 7 Gd.", "The relaxed crystal is itself among the listed phases, one from the Materials Project, and the Materials Project or the COD lists a sample in its space group.", "The magnetic order is undecided, since the lowest states are too close to rank with confidence.", "The gap depends on the order: in r²SCAN+U and on the same k-points, another state, with opposed spins and no net moment, has a gap that is 0.09 eV wider.", "Occupations of the d shells' natural orbitals, out of 1 for each spin, with U = 2.5 eV on Fe: Fe, majority 1.00 × 2, 0.99 × 3 and minority 0.24 × 2, 0.20, 0.12 × 2.", "The band gap is indirect, from the zone-boundary point k = (0, 1, 0) to a point near k = (0.46, 0.5, 0.37). Both edges of the gap belong to the majority spin. The least direct gap within one spin lies at a point near k = (0.12, 1, 0). Here k is in the reciprocal axes of the conventional cell."]}, "run_times": {"relaxation_and_ground_state": ["r²SCAN+U single point, 36 runs (spin-polarised): from 28 s (20 atoms, 36 k-points, light settings) to 2.5 min (20 atoms, 180 k-points) on 4 vCPUs, summing to 25 min.", "r²SCAN+U single point, 27 runs (20 atoms, spin-polarised): from 12 s (36 k-points, light settings) to 51 s (180 k-points) on 16 vCPUs (AMD EPYC), summing to 8.0 min.", "r²SCAN+U single point (40 atoms, 90 k-points, spin-polarised): 5 s on one H100 GPU.", "r²SCAN+U relaxation (20 atoms, 48 k-points, spin-polarised, 5 steps): 74 s on 4 vCPUs (AMD EPYC).", "r²SCAN+U relaxation, 2 runs (spin-polarised, 5 steps): 55 s (20 atoms, 180 k-points) and 84 s (40 atoms, 90 k-points) on 16 vCPUs (AMD EPYC).", "r²SCAN+U single point with band energies (20 atoms, 180 k-points, bands at 79 k-points, spin-polarised): 3.5 min on 4 vCPUs (AMD EPYC).", "r²SCAN+U single point with band energies, 2 runs (20 atoms, 180 k-points, spin-polarised): 42 s (bands at 10 k-points) and 47 s (bands at 65 k-points) on 16 vCPUs (AMD EPYC).", "Together these used 5.1 vCPU-hours and 5 s of an H100."]}}